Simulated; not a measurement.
{"formula": "La4Y11S22", "space_group": "C2/m", "property": "plasma frequency and Fermi velocity", "method": {"name": "r²SCAN", "program": "The DFT code and BoltzTraP2 26.3.1", "known_error": "In our tests on 28 metals, its plasma frequencies missed the measured ones by 13% in the median and were mostly too high, most of all in the magnets Fe and FeSn, at 1.7 and 2.6 times the measured."}, "notes": ["BoltzTraP2 interpolated the bands from 685 irreducible k-points. The sums over the Fermi surface are at 300 K, without spin–orbit coupling. The plasma frequency is Drude's, unscreened. All electrons are taken to have one mean free path λ, which isn't calculated. Correlations that make electrons heavier are left out."], "structure": {"cell": {"a": 39.468, "b": 3.992, "c": 11.433, "beta": 91.72}, "sites": [["La", "4i", 0.1046, 0, 0.0105], ["La", "4i", 0.3672, 0, 0.349], ["Y", "2a", 0, 0, 0], ["Y", "4i", 0.0701, 0, 0.3597], ["Y", "4i", 0.2025, 0, 0.9413], ["Y", "4i", 0.2637, 0, 0.3518], ["Y", "4i", 0.3418, 0, 0.7001], ["Y", "4i", 0.4618, 0, 0.2707], ["S", "4i", 0.0079, 0, 0.2406], ["S", "4i", 0.0874, 0, 0.7525], ["S", "4i", 0.1354, 0, 0.4509], ["S", "4i", 0.1688, 0, 0.1504], ["S", "4i", 0.1893, 0, 0.6905], ["S", "4i", 0.2551, 0, 0.1192], ["S", "4i", 0.2799, 0, 0.5901], ["S", "4i", 0.3499, 0, 0.0927], ["S", "4i", 0.4069, 0, 0.788], ["S", "4i", 0.4429, 0, 0.4926], ["S", "4i", 0.4534, 0, 0.0312]], "relaxed_in": "r²SCAN", "starting_structure": "a calculated one from the Materials Project"}, "values": {"plasma_frequency_eV": 1.08, "rms_fermi_velocity_1e5_m_per_s": 3.91, "resistivity_times_mean_free_path_1e-16_ohm_m2": 175, "lowest_plasma_frequency_eV": 0.35, "highest_plasma_frequency_eV": 1.71, "resistivity_times_mean_free_path_along_best_axis_1e-16_ohm_m2": 73.5, "resistivity_times_mean_free_path_along_worst_axis_1e-16_ohm_m2": null}, "ground_state": {"method": "r²SCAN", "program": "dft", "energy_above_hull_meV_per_atom": 0, "magnetic_order": "none"}, "notes_on_the_results": {"notes": ["The plasma frequency is 1.71 eV along b, 0.64 at 25° from [10−1] and 0.35 at 32° from [101], with a root mean square of 1.08. On their own k-mesh, these sums have 0.071 states per eV and atom at the Fermi level.", "The resistivity times λ is 73.5 × 10⁻¹⁶ Ω m² along b, 369 at 26° from [10−1] and 1200 at 31° from [101], with a harmonic mean of 175. A product of over 999 isn't given as a value, since it is only rough, and the k-mesh's noise can make it far too low.", "The remaining notes are on the crystal's structure and ground state.", "The ground state's Fermi level lies about 0.5 eV above a gap of about 1.3 eV, with 1 electron between them for every 37 atoms."]}, "run_times": {"this_property": ["r²SCAN single point with band energies, 7 runs (37 atoms, 60 k-points): from 42 s (bands at 30 k-points) to 4.7 min (bands at 685 k-points) on 16 vCPUs (AMD EPYC), summing to 14 min.", "BoltzTraP2, band interpolation and Boltzmann transport, 4 runs (37 atoms): from 2 s (4 bands, 30 irreducible k-points) to 3 s (5 bands, 685 irreducible k-points) on 4 vCPUs (Intel Xeon), summing to 9 s.", "Together these used 3.8 vCPU-hours."]}}